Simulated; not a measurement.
{"formula": "La2AsTe", "space_group": "R-3m", "property": "plasma frequency and Fermi velocity", "method": {"name": "r²SCAN+rVV10", "program": "The DFT code and BoltzTraP2 26.3.1", "known_error": "In our tests on 28 metals, its plasma frequencies missed the measured ones by 13% in the median and were mostly too high, most of all in the magnets Fe and FeSn, at 1.7 and 2.6 times the measured."}, "notes": ["BoltzTraP2 interpolated the bands from 169 irreducible k-points. The sums over the Fermi surface are at 300 K, without spin–orbit coupling. The plasma frequency is Drude's, unscreened. All electrons are taken to have one mean free path λ, which isn't calculated. Correlations that make electrons heavier are left out."], "structure": {"cell": {"a": 4.428, "c": 22.267}, "sites": [["La", "6c", 0, 0, 0.2588], ["As", "3a", 0, 0, 0], ["Te", "3b", 0, 0, 0.5]], "relaxed_in": "r²SCAN+rVV10", "starting_structure": "a calculated one from the Alexandria database"}, "values": {"plasma_frequency_eV": 3.58, "rms_fermi_velocity_1e5_m_per_s": 5.86, "resistivity_times_mean_free_path_1e-16_ohm_m2": 23.4, "lowest_plasma_frequency_eV": 3.23, "highest_plasma_frequency_eV": 3.74, "resistivity_times_mean_free_path_along_best_axis_1e-16_ohm_m2": 21.7, "resistivity_times_mean_free_path_along_worst_axis_1e-16_ohm_m2": 27.7}, "ground_state": {"method": "r²SCAN+rVV10", "program": "dft", "energy_above_hull_meV_per_atom": 0, "magnetic_order": "none"}, "notes_on_the_results": {"notes": ["The plasma frequency is 3.74 eV in the ab plane and 3.23 along c, with a root mean square of 3.58. On their own k-mesh, these sums have 0.45 states per eV and atom at the Fermi level.", "The resistivity times λ is 21.7 × 10⁻¹⁶ Ω m² in the ab plane and 27.7 along c, with a harmonic mean of 23.4."]}, "run_times": {"this_property": ["r²SCAN+rVV10 single point with band energies, 2 runs (4 atoms, 392 k-points): 10 s (bands at 88 k-points) and 17 s (bands at 169 k-points) on 4 vCPUs (AMD EPYC).", "r²SCAN+rVV10 single point with band energies (4 atoms, 392 k-points, bands at 320 k-points): 8 s on 16 vCPUs (AMD EPYC).", "BoltzTraP2, band interpolation and Boltzmann transport, 2 runs (4 atoms, 2 bands): 4 s (88 irreducible k-points) and 4 s (169 irreducible k-points) on 4 vCPUs (Intel Xeon).", "Together these used 4.5 vCPU-minutes."]}}